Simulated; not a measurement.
{"formula": "Rb2LuSi4O10F", "space_group": "P2_1/m", "property": "vacancy", "of": {"defect": "F vacancy", "site": ["F", "2e", 0.3212, 0.25, 0.7498], "charge": 0}, "method": {"name": "r²SCAN supercell, relaxed in a fixed cell", "program": "dft", "known_error": "In 25 pure metals the vacancy's energy was 0.3 eV from the measured one on average and up to 1.1 eV off, and five vacancies other than O's in compounds with a gap were 0.2 to 1.1 eV too low; no alloy or metallic compound was checked, and of magnetic compounds only two oxides, whose O vacancies were 0.3 and 0.9 eV too high."}, "notes": ["It is in a supercell of 72 atoms that repeats every 8.5 Å.", "In the compound the chemical potential of F is at most its element's, and wherever it is lower, the vacancy costs less by as much.", "Only the neutral defect was calculated, though in a crystal with a gap a charged one may cost less.", "An element's sites are numbered in the order in which the structure lists them.", "The remaining notes are on the crystal's structure and ground state.", "The gap in r²SCAN is typically 20 to 30% too narrow, by our tests."], "values": {"formation_energy_with_its_atom_put_in_its_element_eV": 6.86, "the_same_with_no_atom_moved_eV": 6.88, "element_as": "F₂ molecules", "change_of_net_moment_muB": 1.0}, "structure": {"cell": {"a": 11.683, "b": 8.537, "c": 11.854, "beta": 111.74}, "sites": [["Rb", "2e", 0.0021, 0.25, 0.4698], ["Rb", "2e", 0.0827, 0.25, 0.08], ["Rb", "2e", 0.4641, 0.25, 0.0302], ["Rb", "2e", 0.5551, 0.25, 0.4487], ["Lu", "4f", 0.2938, 0.0034, 0.7098], ["Si", "4f", 0.0172, 0.0688, 0.7542], ["Si", "4f", 0.224, 0.5675, 0.9638], ["Si", "4f", 0.2448, 0.0669, 0.3835], ["Si", "4f", 0.3866, 0.5625, 0.2281], ["O", "2e", 0.2775, 0.25, 0.3664], ["O", "2e", 0.5975, 0.25, 0.7836], ["O", "2e", 0.8183, 0.25, 0.0363], ["O", "2e", 0.9704, 0.25, 0.7466], ["O", "4f", 0.094, 0.0293, 0.8987], ["O", "4f", 0.096, 0.0335, 0.6734], ["O", "4f", 0.1054, 0.0419, 0.2831], ["O", "4f", 0.2563, 0.0239, 0.5166], ["O", "4f", 0.2734, 0.5039, 0.1044], ["O", "4f", 0.3204, 0.5394, 0.9011], ["O", "4f", 0.3418, 0.5345, 0.3424], ["O", "4f", 0.4903, 0.53, 0.7533], ["F", "2e", 0.3212, 0.25, 0.7498], ["F", "2e", 0.732, 0.25, 0.3228]], "relaxed_in": "r²SCAN", "starting_structure": "a measured one from the Crystallography Open Database"}, "ground_state": {"method": "r²SCAN", "program": "dft", "energy_above_hull_meV_per_atom": 0, "magnetic_order": "none"}, "notes_on_the_results": {"notes": ["Of the sites that DFT relaxed, the cheapest is F1.", "Relaxing moves the nearest atoms: 2 Lu by 0.02 Å inwards.", "The crystal's gap in r²SCAN is 5.44 eV, and the vacancy leaves 1.0 electrons in it, about 3.8 eV above the valence band. Its empty levels lie down to about 0.1 eV under the conduction band.", "A learned potential (PET-OMat) gave DFT its first guesses, and found no other low minimum by pushing the atoms around this vacancy. Also relaxed: F2, 0.08 eV higher (its largest move is Rb's 0.09 Å and its highest filled level lies about 3.9 eV above the valence band)."]}, "run_times": {"this_property": ["The learned potential PET-OMat, relaxations of a supercell with a vacancy (71 atoms, 2 defect positions): 2.5 min on 16 vCPUs (Intel Xeon).", "r²SCAN relaxation in a fixed cell, 5 runs (9 k-points): from 38 s (72 atoms, 6 steps) to 80 s (71 atoms, spin-polarised, 4 steps) on 16 vCPUs (Intel Xeon), summing to 4.7 min.", "r²SCAN single point, 10 runs: from 11 s (72 atoms, 18 k-points) to 87 s (71 atoms, 18 k-points, spin-polarised) on 16 vCPUs, summing to 7.3 min.", "Together these used 3.9 vCPU-hours.", "Its runs, timed or not, include those on the perfect crystal, but not any shared ones behind its element's energy."]}}